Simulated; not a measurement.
{"formula": "In2SbP", "space_group": "Cm", "property": "band gap", "method": {"name": "HSE06, without phonons or spin–orbit coupling, but for the values that name the coupling", "program": "dft", "known_error": "In our tests on 27 semiconductors to which it gave under 1 eV, HSE06 missed the measured gap by 0.2 eV on average."}, "notes": ["The change that spin–orbit coupling makes to the gap is from HSE06 made self-consistent with it.", "In our tests on 16 gaps under 4 eV, HSE06 with the coupling was 0.2 eV narrower than measured on average, and it can be 1 eV narrower in an ionic crystal.", "The remaining notes are on the crystal's structure and ground state.", "The ground state's two gaps alone don't show whether spin–orbit coupling has inverted the bands."], "structure": {"cell": {"a": 14.506, "b": 4.379, "c": 7.604, "beta": 100.09}, "sites": [["In", "2a", 0, 0, 0], ["In", "2a", 0.231, 0, 0.7496], ["In", "2a", 0.4771, 0, 0.4551], ["In", "2a", 0.7456, 0, 0.2123], ["Sb", "2a", 0.4272, 0, 0.7959], ["Sb", "2a", 0.6729, 0, 0.5327], ["P", "2a", 0.1799, 0, 0.0533], ["P", "2a", 0.9248, 0, 0.2823]], "relaxed_in": "r²SCAN+rVV10", "starting_structure": "a calculated one from the Alexandria database"}, "values": {"band_gap_eV": 0.51, "gap_type": "direct", "valence_top_at": "Γ", "conduction_bottom_at": "Γ", "least_direct_gap_eV": 0.51, "band_gap_with_spin_orbit_eV": 0.4, "least_direct_gap_with_spin_orbit_eV": 0.4}, "ground_state": {"method": "r²SCAN+rVV10", "program": "dft", "energy_above_hull_meV_per_atom": 33, "band_gap_eV": 0.22, "band_gap_with_spin_orbit_eV": 0.14, "magnetic_order": "none"}, "run_times": {"this_property": ["HSE06 single point with band energies, 6 runs (8 atoms): from 17 s (48 k-points, bands at 1 k-point) to 29 s (72 k-points, bands at 5 k-points) on 16 vCPUs (AMD EPYC), summing to 2.3 min.", "HSE06+SOC single point (8 atoms, 48 k-points): 2.2 min on 16 vCPUs (AMD EPYC).", "HSE06+SOC single point with band energies (8 atoms, 48 k-points, bands at 5 k-points): 3.7 min on 16 vCPUs (AMD EPYC).", "Together these used 2.2 vCPU-hours."]}}